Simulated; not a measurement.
{"formula": "CaBiCr2O8", "space_group": "F222", "property": "magnetic ground state among collinear orders", "method": {"name": "r²SCAN+U (U = 1 eV on Cr)", "program": "dft", "known_error": "On oxides and halides with a U in our tests, it told rightly whether a magnet has a net moment or is an antiferromagnet in 158 of 184, missed measured ordered moments by 0.3 μB on average, and gave an order to 10 of 11 that really have none. Its competing phases and elements may have used one too. Put on one zero, their energies agreed within 0.13 meV per atom in nine of ten, but about one magnetic run in fifty ended in another state."}, "notes": ["The moments are spins alone, and a site's is that within a sphere whose radius is about 0.4 of its atom's shortest bond.", "A label such as Cr1 counts that element's sites, in the structure's order.", "The values with spin–orbit coupling rest on a further run, with no atom moved and the spins started along c. All the others leave it out.", "The polarisation is averaged over about 0.1 eV.", "With a U, an order of the d orbitals can distort a crystal far more than it really does."], "caution": "Some of these results are doubtful; see the notes after them.", "structure": {"cell": {"a": 6.337, "b": 10.206, "c": 10.271}, "sites": [["Ca", "4a", 0, 0, 0], ["Bi", "4d", 0.25, 0.25, 0.75], ["Cr", "4b", 0, 0, 0.5], ["Cr", "4c", 0.25, 0.25, 0.25], ["O", "16k", 0.0865, 0.1599, 0.1612], ["O", "16k", 0.1646, 0.0926, 0.5889]], "relaxed_in": "r²SCAN+U (U = 1 eV on Cr)", "starting_structure": "a calculated one from the Alexandria database"}, "values": {"magnetic_order": "ferromagnetic", "kind_of_order_is_decided_in_this_method": true, "net_moment_μB_per_formula_unit": 1.0, "magnetisation_T": 0.07, "site_moments_μB": {"Cr1": 0.57, "Cr2": 0.35, "O1": -0.03}, "spin_polarisation_at_fermi_level_percent": 100, "whole_band_gap_of_the_insulating_spin_eV": 2.84, "with_spin_orbit": {"sizes_of_spin_moments_μB": {"Cr": {"from": 0.36, "to": 0.55}}, "net_spin_moment_μB_per_formula_unit": 0.99}, "without_it_on_the_same_k_points": {"sizes_of_spin_moments_μB": {"Cr": {"from": 0.35, "to": 0.57}}, "net_spin_moment_μB_per_formula_unit": 1.0}, "list_of_orders": [{"order": "parallel spins", "energy_meV_per_magnetic_atom": 0}, {"order": "spins opposed in half of the Cr1–Cr2 pairs at 3.95 Å, none of the Cr1–Cr1 pairs at 6.01 Å and all at 6.03 Å", "energy_meV_per_magnetic_atom": 17.8}, {"order": "spins opposed in half of the Cr1–Cr2 pairs at 3.95 Å, all of the Cr1–Cr1 pairs at 6.01 Å and none at 6.03 Å", "energy_meV_per_magnetic_atom": 18.3}]}, "ground_state": {"method": "r²SCAN+U", "program": "dft", "energy_above_hull_meV_per_atom": 49}, "notes_on_the_results": {"notes": ["By their coarse meshes of k-points, the list's energies can be several meV off.", "The crystal's structure is within 0.1 Å of space group I-4m2.", "The crystal's relaxation began in space group I-4m2 with 12 atoms in the primitive cell, and didn't keep that symmetry.", "This is the lowest state found from 14 collinear starts. The list's distances and energies, per Cr, are from rougher runs with fewer k-points, on the structure relaxed from parallel spins. An order that turns over less often, as with two layers up and two down, lies closer to parallel spins, at +13.5 meV per Cr with the full k-points, but isn't counted as the best other state. The list leaves out further states, from +18.5 up.", "The electrons with a U may settle in several states, and this is the lowest that a search found in this cell. The orbitals with a U have less symmetry than the starting structure, and the atoms were free to follow.", "It is a half-metal, with its gap in the minority spin.", "The crystal comes out as a metal with its U, which suits insulators: a U favours moments, and an order of charges or orbitals that would open a gap can be missed."]}}